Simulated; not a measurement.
{"formula": "K3Na2TlBr6", "space_group": "C2/m", "property": "electric field gradients and quadrupole couplings", "method": {"name": "r²SCAN+rVV10", "program": "dft", "known_error": "In our tests on 74 crystals, 83 quadrupole couplings of various elements lay typically 10% from the measured ones, and within 25% four times in five, though small ones can be far off."}, "notes": ["The gradients are for atoms at rest. Vzz is the tensor's principal value of largest size. A coupling is the size of eQVzz/h, for the isotope's tabulated quadrupole moment Q (Stone, IAEA, INDC(NDS)-0833, 2021). A site's number counts its element's sites in the structure's order.", "Spin–orbit coupling is left out, which can move the gradients at and beside Tl. In our tests it moved some heavy elements' by next to nothing, and Bi's in Bi₂Se₃ by over half.", "We haven't compared a gradient at Tl with measurement, so the known error doesn't cover it.", "The remaining notes are on the crystal's structure and ground state.", "Without spin–orbit coupling, the gap in r²SCAN+rVV10 of a halide of Tl or Pb is typically about 10% too narrow.", "With spin–orbit coupling a gap in r²SCAN+rVV10 is usually too narrow, so it needn't be nearer the real one than the gap without."], "values": {"sites": {"K1": {"Vzz_1e21_V_per_m2": 0.94, "asymmetry": 0.23, "isotope": "39K", "quadrupole_coupling_size_MHz": 1.37, "highest_NQR_line_MHz": 0.692}, "K2": {"Vzz_1e21_V_per_m2": 0.51, "asymmetry": 0.32, "isotope": "39K", "quadrupole_coupling_size_MHz": 0.737, "highest_NQR_line_MHz": 0.375}, "Na": {"Vzz_1e21_V_per_m2": 0.156, "asymmetry": 0.64, "isotope": "23Na", "quadrupole_coupling_size_MHz": 0.393, "highest_NQR_line_MHz": 0.21}, "Tl": {"Vzz_1e21_V_per_m2": -3.61, "asymmetry": 0.61}, "Br1": {"Vzz_1e21_V_per_m2": -1.38, "asymmetry": 0.52, "Vzz_axis": "at 60° to its shortest bond (to Na)", "isotope": "79Br", "quadrupole_coupling_size_MHz": 10.3, "highest_NQR_line_MHz": 5.37}, "Br2": {"Vzz_1e21_V_per_m2": -0.74, "asymmetry": 0.22, "Vzz_axis": "at 30° to its shortest bond (to Na)", "isotope": "79Br", "quadrupole_coupling_size_MHz": 5.54, "highest_NQR_line_MHz": 2.79}, "Br3": {"Vzz_1e21_V_per_m2": 1.42, "asymmetry": 0.34, "Vzz_axis": "at 35° to its shortest bond (to Na)", "isotope": "79Br", "quadrupole_coupling_size_MHz": 10.6, "highest_NQR_line_MHz": 5.4}}}, "structure": {"cell": {"a": 19.481, "b": 4.481, "c": 9.043, "beta": 102.61}, "sites": [["K", "2a", 0, 0, 0], ["K", "4i", 0.3381, 0, 0.6651], ["Na", "4i", 0.3287, 0, 0.1581], ["Tl", "2c", 0, 0, 0.5], ["Br", "4i", 0.1705, 0, 0.6075], ["Br", "4i", 0.1717, 0, 0.0728], ["Br", "4i", 0.4888, 0, 0.2383]], "relaxed_in": "r²SCAN+rVV10", "starting_structure": "a calculated one from the Alexandria database"}, "ground_state": {"method": "r²SCAN+rVV10", "program": "dft", "energy_above_hull_meV_per_atom": 26, "magnetic_order": "none"}, "notes_on_the_results": {"notes": ["By Löwdin's projections, Br1's p orbital along the axis of Vzz holds 1.90 electrons, and the two across it 1.90 each on average; Br2's p orbital along the axis of Vzz holds 1.92 electrons, and the two across it 1.92 each on average; Br3's p orbital along the axis of Vzz holds 1.88 electrons, and the two across it 1.87 each on average. These counts move charge from anions to cations, so they compare only between sites with like neighbours, and to about 0.03 electron. In our tests an imbalance of under 0.2 electron followed the gradient poorly."]}, "run_times": {"this_property": ["r²SCAN+rVV10 single point with electric field gradients (12 atoms, 108 k-points): 8 s on 16 vCPUs (Intel Xeon).", "r²SCAN+rVV10 single point (12 atoms, 108 k-points): 10 s on 16 vCPUs (Intel Xeon).", "Together these used 4.8 vCPU-minutes."]}}